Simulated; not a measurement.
{"formula": "Cs2CeGe3O9", "space_group": "P6_3/m", "property": "refractive index and optical absorption", "method": {"name": "r²SCAN by independent particles, moved to HSE06's gap, without excitons, local fields, phonons or spin–orbit coupling", "program": "dft", "known_error": "In our tests on 54 crystals with direct gaps over 1.2 eV, it missed the refractive index measured below the gap by 3% on average, while Abbe numbers were about a quarter too high, and absorption near the edge was often only half the measured."}, "notes": ["r²SCAN misplaces the f levels of Ce, so the transitions from or to them are unreliable.", "The onsets share the error of HSE06's gap. In our three tests on gaps that end in an empty f level, HSE06 without spin–orbit coupling lay 0 to 1.1 eV above the measured optical gap.", "The remaining notes are on the crystal's structure and ground state.", "The gap in r²SCAN is typically 20 to 30% too narrow, by our tests."], "caution": "Some of these results are doubtful; see the notes after them.", "structure": {"cell": {"a": 7.529, "c": 11.065}, "sites": [["Cs", "4f", "1/3", "2/3", 0.0593], ["Ce", "2b", 0, 0, 0], ["Ge", "6h", 0.3872, 0.1368, 0.25], ["O", "6h", 0.4901, 0.4062, 0.25], ["O", "12i", 0.0334, 0.7747, 0.6163]], "relaxed_in": "r²SCAN", "starting_structure": "a guess, made by putting other elements into another crystal's structure, and relaxing or resizing it with learned potentials"}, "values": {"refractive_index_at_long_wavelengths": 1.73, "electronic_permittivity": 2.98, "refractive_index_at_589_nm": 1.76, "refractive_index_at_589_nm_by_polarisation": {"across c": 1.74, "along c": 1.79}, "birefringence_at_long_wavelengths": 0.045, "birefringence_at_589_nm": 0.05, "abbe_number": 34, "onset_of_direct_absorption_at_1_per_μm_eV": 4.5, "onset_above_band_gap_eV": 0.19, "onset_of_direct_absorption_at_10_per_μm_eV": 4.59, "direct_absorption_at_589_nm_per_μm": 0, "efficiency_of_an_ideal_solar_cell_0.5_μm_thick_by_direct_absorption_percent": 0.0}, "ground_state": {"method": "r²SCAN", "program": "dft", "energy_above_hull_meV_per_atom": 0, "magnetic_order": "none"}, "notes_on_the_results": {"notes": ["Every transition is moved up by 1.69 eV, which makes the least direct gap 4.31 eV, as in HSE06. That is also its band gap.", "The transition across r²SCAN's least direct gap, at K, is forbidden or nearly so: its Kane energy 2|p|²/m is under 0.01 eV. No transition at that point up to 3.0 eV higher has a mean Kane energy of 1 eV.", "The polarisations' onsets lie close together: their spread, from where one reaches 1 per μm to where all do, is 0.05 eV.", "Up to 11 eV, the mean ε₂, smoothed by 0.1 eV, has peaks of 1.2 at 4.9 eV, 1.4 at 6.0 eV, 2.6 at 8.8 eV and 2.6 at 10.1 eV.", "Spin–orbit coupling, which is left out, narrows the band gap by 0.08 eV, and may move the onsets by as much."]}, "run_times": {"this_property": ["HSE06 single point with band energies (30 atoms, 18 k-points, bands at 2 k-points): 3.2 min on 16 vCPUs (Intel Xeon).", "r²SCAN single point with independent-particle optics (30 atoms, 48 k-points, 257 bands, k·p interpolation between the k-points): 3.6 min on 4 vCPUs (Intel Xeon).", "r²SCAN single point with independent-particle optics (30 atoms, 48 k-points, 1 k-point for the optics, 76 empty bands): 75 s on 4 vCPUs (Intel Xeon).", "Together these used 70 vCPU-minutes."]}}